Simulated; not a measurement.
{"material": "amorphous SiO₂/largely crystalline HfO₂ with an oxide layer of 75% V and 25% Sr", "family": "dipole layers between amorphous silica and largely crystalline hafnia", "design": {"dopant": "V", "codopant": "Sr", "share": 25}, "added_cations_1e14_per_cm2": {"Sr": 1.81, "V": 5.44}, "method": "Learned potentials made this structure. NEP89 quenched the two films, and PET-MAD relaxed them, and then, with every mass set to 25 u, melted the middle of the stack at 5000 K, held it at 3200 K for 4.5 ps, cooled it to 1400 K in 9 ps and then to 100 K, and relaxed it. r²SCAN at 500 eV (PAW, Γ point, dipole correction) then relaxed it for up to 12 steps, towards 0.12 eV/Å. Atoms tagged 0 stayed where the potentials put them, and those tagged 2 moved as one body. The undoped stacks' and crystalline oxides' values were calculated beforehand in the DFT code, with the same PAW files. A threshold shift is the vacuum step of a blank, which is the same stack with a layer of HfO₂, less this stack's.", "check_against_measurements": "This method missed its check: for six elements, differences between mean shifts were 0.32 V off, where 0.25 was allowed and predicting no change gives 0.44. That supports a large change's direction, and not its size. The other quantities are unchecked. Measured with Sr alone, in other stacks: the most negative of five caps of unknown dose (Kirsch et al., Applied Physics Letters, 2008), whose shifts were 0.25 to 0.6 V in size (Sivasubramani et al., VLSI Symposium 2007). No measured shift was compared for V.", "limits": "There is no silicon channel, gate metal or fixed charge, and the layer was put at the interface by hand. The potentials have no explicit long-range electrostatics. PET-MAD's energies favour large dipoles more than r²SCAN's do, so it probably exaggerates differences between layers. The slab's free faces can set its gap. The melt's height is fixed by an assumed volume for each oxide, which the added thickness mostly repeats.", "note": "This is one small glass. Its step scatters from glass to glass by 0.6 to 1.2 V, depending on the layer, so only the mean of many is a prediction. A state's shares are as the DFT code divides it among the atoms, and another division would give other shares.", "zero_of_the_shifts": "The blank only adds HfO₂ to HfO₂, which should shift nothing, yet its vacuum step lies 0.26 ± 0.05 V from that of the stack with no layer, for an unknown cause. So the zero of these shifts is unsure by about that much, and those from the blank were mostly more negative than the measured ones.", "threshold_shift_of_all_cells_V": {"mean": -0.378, "standard_error": 0.071, "cells": 126, "mean_from_the_stack_with_no_layer": -0.111}, "r2SCAN": {"vacuum_step_hafnia_less_silica_eV": -0.909, "slab_gap_eV": 2.301, "highest_filled_state_shares": {"Si": 0.0, "O": 0.93, "Hf": 0.05, "V": 0.01, "Sr": 0.0}, "lowest_empty_state_shares": {"Si": 0.0, "O": 0.25, "Hf": 0.02, "V": 0.73, "Sr": 0.0}, "threshold_shift_V": -1.066, "largest_force_left_eV_per_angstrom": 0.094, "dopants": {"Sr": {"effective_coordination_number": 7.02, "oxygen_bond_angstrom": 2.643, "share_of_its_oxygens_on_Si": 0.14, "share_of_its_oxygens_on_Hf": 0.5}, "V": {"effective_coordination_number": 4.34, "oxygen_bond_angstrom": 1.773, "share_of_its_oxygens_on_Si": 0.08, "share_of_its_oxygens_on_Hf": 0.54}}, "Si_O_Si_bridges": 47, "oxygens_on_one_Si": 2, "O_O_bonds": 0}, "structure_from_the_learned_potentials": {"cell_angstrom": [10.5, 10.5, 30.0], "elements": "Si Si O O O Si O Si Si O O Si O O Si O O O O O O Si O O Si Si Si Si O O O Si O O O O Si O Si O O O O O Si O O O Si O O Si O Si O O Si O O O Si O Si O O O O O Si O Si O O O O Hf O Hf O Hf O O Hf O Hf Hf O O Hf O O O Hf O Hf O Hf O O O Hf O Hf O Hf Hf O Hf O O O O O O O O O O O O Hf O O O O Hf Hf O O Hf O O O Hf Hf Hf O Hf O O Hf O O O O O V V O O O O O O O Sr O O Sr O O O V V O V O O V", "tags": "0110110001000111101101101011110110011101111111001001001110100000110001002121111122221222211212122111112211122121112121212212121212222122211122111111111111111111111111111", "positions_angstrom": [[5.265, 9.789, 6.344], [7.59, 5.742, 9.357], [1.456, 5.966, 13.735], [4.364, 3.748, 6.749], [8.671, 5.262, 10.478], [1.267, 4.673, 12.807], [2.082, 4.79, 7.4], [4.171, 7.804, 8.358], [0.012, 1.104, 7.071], [3.821, 9.698, 11.99], [4.382, 6.175, 8.077], [0.307, 8.926, 6.08], [2.952, 1.602, 7.554], [9.748, 1.395, 13.466], [9.559, 8.334, 11.519], [8.025, 3.333, 13.302], [6.744, 5.475, 12.475], [5.263, 8.869, 7.722], [9.721, 2.99, 11.239], [9.571, 9.876, 11.982], [6.665, 4.502, 8.87], [4.162, 8.199, 11.534], [1.79, 2.93, 9.298], [0.81, 10.486, 6.183], [0.006, 0.013, 13.156], [8.231, 9.89, 6.317], [1.742, 7.42, 13.082], [6.855, 6.932, 11.802], [2.712, 4.004, 12.685], [1.482, 0.326, 12.507], [0.596, 0.721, 8.569], [6.74, 3.859, 12.489], [0.15, 3.782, 13.548], [3.448, 6.298, 5.708], [4.139, 8.991, 5.418], [8.268, 7.609, 12.193], [2.862, 0.441, 11.676], [6.792, 3.104, 11.022], [2.056, 1.378, 8.887], [3.03, 7.224, 12.127], [9.429, 8.205, 9.904], [5.74, 8.881, 17.885], [6.684, 6.793, 10.186], [5.288, 3.476, 13.114], [10.033, 4.398, 10.464], [3.701, 1.745, 12.054], [1.498, 8.148, 5.289], [10.365, 4.466, 8.876], [9.51, 2.846, 12.87], [6.758, 9.815, 5.658], [2.825, 8.132, 7.499], [5.786, 3.472, 9.789], [8.307, 6.558, 8.169], [2.994, 7.885, 5.892], [4.096, 8.068, 9.926], [2.673, 0.488, 10.06], [4.02, 3.311, 12.102], [8.932, 0.849, 6.708], [0.468, 7.792, 12.138], [9.318, 9.075, 5.39], [3.603, 5.219, 6.969], [0.397, 2.699, 6.961], [4.455, 2.186, 7.356], [5.073, 0.924, 6.519], [4.444, 3.932, 10.63], [0.727, 5.077, 11.321], [5.297, 2.321, 8.755], [10.45, 8.149, 7.498], [1.056, 3.74, 8.07], [5.594, 7.854, 12.197], [9.045, 8.014, 8.328], [8.076, 9.159, 7.75], [2.061, 5.676, 24.652], [0.034, 9.642, 14.519], [9.057, 5.676, 24.648], [9.068, 8.378, 18.982], [5.769, 9.726, 20.863], [3.795, 5.98, 20.611], [7.267, 4.79, 19.14], [7.408, 0.698, 20.566], [9.05, 2.866, 24.708], [2.056, 0.425, 24.658], [0.308, 1.717, 24.286], [0.312, 0.464, 22.702], [8.966, 3.354, 19.4], [9.063, 9.554, 23.188], [9.062, 0.427, 24.659], [0.307, 3.19, 22.899], [3.809, 6.965, 24.284], [3.802, 2.185, 18.807], [5.467, 7.098, 20.91], [5.558, 8.115, 24.711], [7.333, 6.13, 20.676], [5.554, 0.425, 24.644], [2.126, 8.662, 19.256], [7.316, 0.458, 22.701], [2.06, 4.303, 23.18], [9.206, 7.041, 20.601], [0.934, 6.916, 18.674], [1.909, 1.963, 20.586], [2.107, 3.497, 19.084], [6.017, 6.42, 17.677], [9.054, 4.301, 23.182], [7.295, 5.712, 22.702], [0.468, 6.07, 20.637], [5.539, 3.316, 19.356], [0.074, 2.099, 18.573], [5.552, 4.305, 23.184], [2.061, 2.867, 24.708], [8.902, 9.875, 21.099], [2.059, 8.118, 24.71], [5.475, 1.801, 20.758], [5.184, 7.784, 15.511], [1.567, 0.189, 18.593], [7.313, 8.436, 22.899], [8.915, 4.543, 21.085], [5.554, 5.673, 24.662], [9.176, 1.839, 20.745], [3.797, 0.456, 22.696], [7.322, 6.095, 15.723], [5.56, 9.547, 23.181], [5.551, 2.866, 24.708], [2.106, 4.603, 20.931], [3.81, 8.432, 22.891], [1.46, 1.093, 16.177], [3.804, 1.716, 24.278], [0.024, 5.6, 17.375], [3.806, 3.18, 22.883], [5.52, 4.54, 21.023], [7.308, 6.965, 24.286], [0.312, 8.436, 22.889], [0.313, 5.713, 22.697], [7.301, 3.186, 22.889], [0.322, 0.54, 20.544], [0.312, 6.969, 24.28], [2.06, 9.553, 23.182], [3.813, 5.709, 22.7], [3.644, 0.866, 20.565], [3.845, 4.7, 19.004], [6.091, 3.879, 17.089], [7.304, 1.719, 24.28], [9.064, 8.115, 24.711], [3.884, 7.425, 19.083], [2.122, 7.212, 20.892], [8.894, 4.236, 17.283], [7.272, 2.231, 19.095], [6.511, 7.594, 16.404], [0.966, 8.629, 15.796], [7.686, 8.983, 16.194], [7.172, 7.921, 19.604], [0.414, 7.059, 15.928], [2.14, 9.916, 21.086], [0.224, 9.122, 19.785], [2.119, 8.351, 14.351], [10.379, 9.444, 17.131], [3.889, 0.241, 16.991], [8.033, 10.238, 18.693], [1.744, 4.467, 17.272], [3.54, 6.213, 16.909], [2.338, 8.655, 16.95], [8.875, 6.783, 17.809], [9.093, 1.071, 16.58], [0.38, 0.742, 17.329], [7.74, 0.098, 16.952], [3.906, 9.862, 19.24], [7.253, 5.052, 17.178], [0.177, 4.576, 19.252], [6.328, 0.852, 16.642], [5.413, 8.491, 19.534]]}, "structure_after_r2SCAN": {"cell_angstrom": [10.5, 10.5, 30.0], "elements": "Si Si O O O Si O Si Si O O Si O O Si O O O O O O Si O O Si Si Si Si O O O Si O O O O Si O Si O O O O O Si O O O Si O O Si O Si O O Si O O O Si O Si O O O O O Si O Si O O O O Hf O Hf O Hf O O Hf O Hf Hf O O Hf O O O Hf O Hf O Hf O O O Hf O Hf O Hf Hf O Hf O O O O O O O O O O O O Hf O O O O Hf Hf O O Hf O O O Hf Hf Hf O Hf O O Hf O O O O O V V O O O O O O O Sr O O Sr O O O V V O V O O V", "tags": "0110110001000111101101101011110110011101111111001001001110100000110001002121111122221222211212122111112211122121112121212212121212222122211122111111111111111111111111111", "positions_angstrom": [[5.265, 9.789, 6.344], [7.55, 5.779, 9.346], [1.358, 6.039, 13.762], [4.364, 3.748, 6.749], [8.647, 5.36, 10.477], [1.265, 4.761, 12.792], [2.082, 4.79, 7.4], [4.171, 7.804, 8.358], [0.012, 1.104, 7.071], [3.721, 9.778, 12.025], [4.382, 6.175, 8.077], [0.307, 8.926, 6.08], [2.952, 1.602, 7.554], [9.509, 1.485, 13.266], [9.433, 8.397, 11.465], [8.041, 3.597, 13.282], [6.624, 5.561, 12.374], [5.263, 8.869, 7.722], [9.681, 3.097, 11.186], [9.487, 9.994, 11.672], [6.665, 4.502, 8.87], [4.006, 8.272, 11.534], [1.788, 2.929, 9.296], [0.81, 10.486, 6.183], [-0.18, 0.171, 12.878], [8.231, 9.89, 6.317], [1.545, 7.53, 13.127], [6.72, 7.027, 11.729], [2.758, 4.201, 12.679], [1.353, 0.47, 12.398], [0.596, 0.721, 8.569], [6.707, 3.958, 12.466], [0.211, 3.762, 13.487], [3.448, 6.298, 5.708], [4.139, 8.991, 5.418], [8.094, 7.771, 12.131], [2.795, 0.529, 11.671], [6.78, 3.134, 11.034], [2.056, 1.378, 8.887], [2.828, 7.371, 12.15], [9.423, 8.15, 9.879], [4.855, 9.334, 17.601], [6.607, 6.85, 10.111], [5.28, 3.521, 13.107], [10.012, 4.503, 10.445], [3.585, 1.842, 12.118], [1.498, 8.148, 5.289], [10.365, 4.466, 8.876], [9.462, 2.991, 12.806], [6.758, 9.815, 5.658], [2.825, 8.132, 7.499], [5.786, 3.473, 9.788], [8.307, 6.558, 8.169], [2.994, 7.885, 5.892], [3.994, 8.103, 9.922], [2.71, 0.525, 10.054], [4.003, 3.388, 12.106], [8.932, 0.849, 6.708], [0.261, 7.831, 12.183], [9.318, 9.075, 5.39], [3.603, 5.219, 6.969], [0.397, 2.699, 6.961], [4.455, 2.186, 7.356], [5.073, 0.924, 6.519], [4.434, 3.939, 10.612], [0.707, 5.167, 11.314], [5.297, 2.321, 8.755], [10.45, 8.149, 7.498], [1.056, 3.74, 8.07], [5.439, 7.891, 12.156], [9.045, 8.014, 8.328], [8.076, 9.159, 7.75], [1.202, 6.209, 24.388], [-0.29, 9.768, 14.196], [8.197, 6.209, 24.385], [8.22, 8.783, 18.696], [4.932, 10.237, 20.593], [2.942, 6.494, 20.351], [6.44, 5.257, 18.893], [6.546, 1.167, 20.313], [8.191, 3.4, 24.444], [1.196, 0.958, 24.394], [-0.552, 2.25, 24.022], [-0.548, 0.997, 22.438], [8.112, 3.798, 19.171], [8.204, 10.088, 22.925], [8.202, 0.96, 24.396], [-0.552, 3.723, 22.636], [2.95, 7.499, 24.02], [2.994, 2.663, 18.535], [4.606, 7.628, 20.649], [4.699, 8.649, 24.447], [6.461, 6.633, 20.408], [4.695, 0.958, 24.381], [1.251, 9.146, 19.022], [6.457, 0.992, 22.438], [1.2, 4.836, 22.917], [8.354, 7.568, 20.344], [-0.121, 7.433, 18.472], [1.056, 2.457, 20.258], [1.35, 4.009, 18.825], [5.195, 6.862, 17.372], [8.195, 4.834, 22.918], [6.435, 6.245, 22.438], [-0.433, 6.492, 20.375], [4.714, 3.808, 19.108], [-0.922, 2.349, 18.399], [4.692, 4.839, 22.921], [1.202, 3.401, 24.445], [8.074, 10.384, 20.849], [1.2, 8.651, 24.446], [4.608, 2.32, 20.521], [4.524, 8.215, 15.164], [0.903, 0.678, 18.146], [6.454, 8.969, 22.635], [8.111, 5.092, 20.814], [4.695, 6.207, 24.399], [8.278, 2.37, 20.587], [2.937, 0.99, 22.433], [6.539, 6.449, 15.428], [4.7, 10.08, 22.917], [4.692, 3.399, 24.445], [1.278, 5.105, 20.671], [2.95, 8.965, 22.628], [0.554, 1.749, 15.882], [2.944, 2.25, 24.014], [-0.833, 6.006, 17.149], [2.946, 3.713, 22.62], [4.691, 5.075, 20.762], [6.449, 7.498, 24.022], [-0.548, 8.969, 22.625], [-0.546, 6.246, 22.433], [6.442, 3.719, 22.626], [-0.582, 1.084, 20.279], [-0.548, 7.503, 24.016], [1.201, 10.087, 22.919], [2.954, 6.242, 22.436], [2.797, 1.361, 20.298], [3.038, 5.193, 18.753], [5.264, 4.32, 16.869], [6.445, 2.252, 24.016], [8.204, 8.649, 24.448], [3.027, 7.892, 18.81], [1.222, 7.695, 20.599], [8.067, 4.623, 17.044], [6.424, 2.686, 18.856], [5.785, 7.981, 16.125], [0.303, 8.894, 15.631], [6.946, 9.381, 16.044], [6.312, 8.371, 19.296], [-0.316, 7.333, 15.657], [1.24, 10.435, 20.796], [-0.669, 9.787, 19.324], [1.79, 8.455, 14.407], [9.708, 9.833, 16.711], [3.076, 0.702, 16.728], [7.181, 10.69, 18.454], [0.939, 4.96, 17.042], [2.768, 6.68, 16.481], [1.615, 9.006, 16.829], [7.967, 7.165, 17.506], [8.276, 1.422, 16.285], [-0.401, 1.171, 17.046], [6.9, 0.534, 16.72], [3.07, 10.311, 19.028], [6.45, 5.481, 16.918], [-0.64, 4.963, 18.995], [5.499, 1.293, 16.356], [4.529, 8.985, 19.243]]}, "run_times": ["melt and quench of 2 cells with the learned potential PET-MAD, 64 runs (169 atoms): 2,301 to 7,429 s each on 4 vCPUs (AMD EPYC, Intel Xeon).", "r²SCAN relaxation, 128 runs (169 atoms): 111 to 795 s each on 16 vCPUs (AMD EPYC, Intel Xeon).", "HSE06 single point, 4 runs (169 atoms): 723 to 1,147 s each on 16 vCPUs (AMD EPYC, Intel Xeon)."]}